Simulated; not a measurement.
{"property": "capture of carriers at a defect's level", "host": "wurtzite AlN", "formula": "AlN", "space_group": "P6_3mc", "defect": "Be on a site of Al next to Zn on a site of Al", "symbol": "Be_Al–Zn_Al", "level": "(-1/-2)", "series": ["Capture at the levels of Be_Al–Zn_Al in wurtzite AlN", "Capture at the (-1/-2) level of Be_Al in wurtzite AlN, alone and with a neighbouring defect", "Capture at the (-1/-2) level of Zn_Al in wurtzite AlN, alone and with a neighbouring defect"], "method": "Every value is calculated by DFT, and not measured, in our plane-wave PAW DFT code. Each is under its method's name: the screened hybrid HSE06; DD-r²SCAN, which is r²SCAN with a share of 1/ε∞ = 0.236 of unscreened exact exchange; the middle-range hybrid HISS; or plain r²SCAN, whose gap is too narrow. The cell has 160 sites, on r²SCAN's lattice, with one mean-value k-point and smooth cutoffs centred on 480 eV (HSE06 and HISS) and 510 eV (DD-r²SCAN and r²SCAN). Each charge's start came from a search of many sites, shapes and spins in r²SCAN and HSE06, on an earlier build. HSE06 relaxed those starts. To find two states that a downhill path joins, one charge's structure is then given the other charge and relaxed. Each method relaxed both states at those spins, and followed each along the line through the minima, with closed shells kept unpolarised. Lower electronic states were searched for at both minima's structures, and not at the other points. The points take a looser SCF tolerance than the default, which moved a test's energy by under 0.2 meV. Where the carrier leaves its orbital on the defect, the difference of the two curves is extended as a straight line. Levels have Kumagai and Oba's correction (Phys. Rev. B 89, 195205), and count from that method's own band edges. The ions beyond the cell are added, as a second vibration that a point charge displaces, to the relaxation energies, Huang–Rhys factors, light, barriers and cross-sections. Cross-sections follow Alkauskas, Yan and Van de Walle (Phys. Rev. B 90, 075202), on each method's anharmonic curves. All take HSE06's electron–phonon coupling with the bands within 26 meV of the edge, uncorrected for the cell's charge, and a point charge's Sommerfeld factor at HSE06's harmonic mean mass. That analysis is by our own code. There is no spin–orbit coupling, dispersion term, vibrational entropy or narrowing of the gap by vibrations.", "lab_check": {"result": "This kind missed most of the marks that were set before it was compared with measurements. Only its levels passed. The figures are HSE06's, mostly for Si, Ge and GaN, and no gate oxide or silicon nitride was checked.", "levels": "Passed in HSE06 and DD-r²SCAN, and missed in the other two. 55 of 57 were found, and missed by 0.13 eV on average (10% of the gap), and by up to 0.67. DD-r²SCAN's missed by 0.13, HISS's by 0.18 and r²SCAN's by 0.28. Differences within a host missed by 0.14 eV, which is 90% of their mean size, though those over 0.2 eV had the right sign in 93% of pairs. The only three in oxides (Ga₂O₃ and ZnO) were all about 0.4 eV too shallow (34 to 71% of their depth). HSE06's gaps of GaN and AlN are 8% too narrow, and the other hybrids' 5 to 16% too wide. Oxides' gaps may be further off.", "relaxation_energies": "Missed. 20 were too large by 0.17 eV on average (53% of the measured mean), as an offset and not a factor, and the other hybrids' were larger still. In GaN about 0.07 eV of that comes from how the measured ones are defined. Changes within a host were good to 28%, and those over 0.1 eV had the right sign in 96% of pairs. Ten phonon energies were 37% too low, largely as they leave out the ions beyond the cell.", "light": "Missed. All 16 energies were too low, by 0.45 eV on average (17%; DD-r²SCAN's missed by 12% and HISS's by 11%) and by up to 1.3 in ZnO, though changes over 0.2 eV within a host all had the right sign. Ten widths in GaN were within 11% on average, but their order was unreliable.", "cross_sections": "Missed badly. 30 of 44 got a value. The 16 that release under three times their relaxation energy were off by a median factor of 10, and by up to 10⁵. The other 14 were off by a median factor of about 6,000, and by up to 10¹⁰ or more, nearly all too low, as were all 7 at attractive centres.", "barriers": "Missed. The cross-sections' own had a value for only 11, which missed by 0.02 eV on average, or as much as their size. Of the 16 classical barriers on the curves, 8 were under 0.1 eV, and the rest were 0.12 to 2.3 eV. So a high barrier or a small cross-section here doesn't show that the real capture is slow."}, "known_error": "A random sample, of 69 levels of 25 defects, was repeated in HSE06 in a cell about twice as large, at one k-point. In gaps over 2 eV the levels moved by 0.3% of the gap on average, the relaxation energies by 1.5% of their mean and the barriers by 5% of theirs. In narrower gaps those were 1.3%, 7% and 27%, the last mostly in a few cases. Cross-sections typically moved under twofold, but at worst by over 10⁵ (in Ge). By the later, fuller set of those repeats, about one in nine distances between the minima, and one in seven Huang–Rhys factors, moved by 10% or more. Searching 26 crossings in all coordinates changed their barriers by about 20% of their mean, and lowered 5 by over 0.1 eV. In a small cell, VASP's HSE06 repeated 172 sums of the two relaxation energies to 0.3% of their mean in the wider gaps, and to 0.5% in the narrower. In one more it ended in another electronic state, and was 55% higher. A barrier that rests on an extended curve is rough. Searching 61 defects again, with three times the random moves, found a lower state at 7 of their 183 stable charges (4%).", "definitions": "Q is the mass-weighted distance along the straight line from the higher charge's minimum (x = 0) to the lower's (x = 1). A charge's relaxation energy is its energy at the other's structure above its own minimum. Its phonon energy is from the cell's curvature along Q about that minimum, and its Huang–Rhys factor counts the phonons in its relaxation. A barrier on the curves is the least classical energy at which the two states meet, with the carrier at its band's edge. Tunnelling or a crossing off the line can make a real activation energy far lower, and a repulsive centre's field adds to it. Marcus's is (released − λ)²/4λ, for the mean relaxation energy λ, where the two are within twofold. A capture is inverted if it releases more than the final charge's relaxation energy. Light's energies are vertical ones, between the level and that band's edge. They're given where they lie in the gap and both charges keep the carrier on the defect, and don't show that it glows. A width is at half height, for a Gaussian. It takes one vibration along the line for all those in the cell, and so is narrower than they would give wherever soft and stiff ones both take part. A cross-section is for direct capture by many phonons alone, into one final structure, and is the coefficient over √(3kT/m), with the density-of-states mass. It leaves out capture through excited or hydrogen-like states, other vibrations, Auger capture and light, so a real one can be far larger. The carrier is taken to be in its band, though many oxides trap holes by themselves. A host's atom between the sites, with an empty site beside it, has sometimes just swung aside by about 1 Å, with its bonds whole. A small v is a vacancy.", "notes_with_values_in_HSE06_unless_they_name_another_method": ["Some of these results are doubtful; see the notes after them."], "band_gap_eV": {"HSE06": 5.59, "DD-r²SCAN": 6.65, "HISS": 6.62, "r²SCAN": 4.91}, "level_above_valence_band_eV": {"HSE06": 1.74, "DD-r²SCAN": 2.26, "HISS": 2.18, "r²SCAN": 1.33}, "distance_between_the_minima_u½Å": {"HSE06": 1.7, "DD-r²SCAN": 1.91, "HISS": 2.11, "r²SCAN": 1.28}, "longest_move_of_an_atom_Å": {"HSE06": 0.19, "DD-r²SCAN": 0.21, "HISS": 0.24, "r²SCAN": 0.13}, "part_of_each_relaxation_energy_from_ions_beyond_the_cell_eV": 0.2, "states": [{"charge": -1, "net_spin_μB": 1, "structure_in_HSE06": "One Be lies on a 4-fold site of Al, with 4 N at 1.80 to 1.84 Å. One Zn lies on a 4-fold site of Al, with 4 N at 1.96 to 2.24 Å. Those two atoms are 3.19 Å apart.", "relaxation_energy_eV": {"HSE06": 0.66, "DD-r²SCAN": 0.76, "HISS": 0.86, "r²SCAN": 0.51}, "phonon_energy_meV": {"HSE06": 36, "DD-r²SCAN": 36, "HISS": 34, "r²SCAN": 40}, "Huang_Rhys_factor": {"HSE06": 14.0, "DD-r²SCAN": 18.0, "HISS": 21.0, "r²SCAN": 9.4}}, {"charge": -2, "net_spin_μB": 0, "structure_in_HSE06": "One Be lies on a 4-fold site of Al, with 4 N at 1.75 to 1.86 Å. One Zn lies on a 4-fold site of Al, with 4 N at 2.01 to 2.05 Å. Those two atoms are 3.01 Å apart.", "relaxation_energy_eV": {"HSE06": 0.83, "DD-r²SCAN": 0.95, "HISS": 1.05, "r²SCAN": 0.64}, "phonon_energy_meV": {"HSE06": 45, "DD-r²SCAN": 45, "HISS": 44, "r²SCAN": 49}, "Huang_Rhys_factor": {"HSE06": 16.0, "DD-r²SCAN": 19.0, "HISS": 21.0, "r²SCAN": 11.0}}], "electron_capture": {"reaction": "Be_Al–Zn_Al(-1) + e⁻ → Be_Al–Zn_Al(-2)", "centre": "repulsive", "energy_released_eV": {"HSE06": 3.86, "DD-r²SCAN": 4.38, "HISS": 4.43, "r²SCAN": 3.58}, "barrier_on_the_curves_eV": {"DD-r²SCAN": "over 2.5", "HISS": "over 2.5", "r²SCAN": "over 2.5"}, "Marcus's_barrier_eV": {"HSE06": "over 2.5", "DD-r²SCAN": "over 2.5", "HISS": "over 2.5", "r²SCAN": "over 2.5"}, "emitted_light_eV": {"HSE06": 3.02, "DD-r²SCAN": 3.43, "HISS": 3.38, "r²SCAN": 2.94}, "its_width_at_0_K_eV": {"HSE06": 0.53, "DD-r²SCAN": 0.55, "HISS": 0.56, "r²SCAN": 0.5}, "absorbed_light_that_frees_the_carrier_eV": {"HSE06": 4.52, "DD-r²SCAN": 5.15, "HISS": 5.29, "r²SCAN": 4.09}, "doubts_on_the_cross_section": "In HSE06 the capture releases over three times its relaxation energy, where one vibration gives far too little, and other routes usually take over.", "direct_multiphonon_cross_section_at_300_K_cm²": {"HSE06": "under 1e-24", "DD-r²SCAN": "under 1e-24", "HISS": "under 1e-24", "r²SCAN": "under 1e-24"}, "in_HSE06": {"coupling_eV_per_u½Å": 0.007, "coupling_taken_at": "Be_Al–Zn_Al(-2)", "Sommerfeld_factor_at_300_K": 0.0077}}, "hole_capture": {"reaction": "Be_Al–Zn_Al(-2) + h⁺ → Be_Al–Zn_Al(-1)", "centre": "attractive", "energy_released_eV": {"HSE06": 1.74, "DD-r²SCAN": 2.26, "HISS": 2.18, "r²SCAN": 1.33}, "barrier_rests_on_an_extended_curve_in": "HSE06, DD-r²SCAN and HISS", "barrier_on_the_curves_eV": {"HSE06": "0.5 to 0.8, by where the extension begins"}, "Marcus's_barrier_eV": {"HSE06": 0.33, "DD-r²SCAN": 0.58, "HISS": 0.4, "r²SCAN": 0.25}, "emitted_light_eV": {"HSE06": 1.08, "DD-r²SCAN": 1.5, "HISS": 1.33, "r²SCAN": 0.82}, "its_width_at_0_K_eV": {"HSE06": 0.45, "DD-r²SCAN": 0.47, "HISS": 0.48, "r²SCAN": 0.42}, "absorbed_light_that_frees_the_carrier_eV": {"HSE06": 2.57, "DD-r²SCAN": 3.21, "HISS": 3.23, "r²SCAN": 1.96}, "doubts_on_the_cross_section": "An attractive centre often captures much faster through its hydrogen-like states.", "direct_multiphonon_cross_section_at_300_K_cm²": {"DD-r²SCAN": 1e-18, "HISS": 3.6e-17, "r²SCAN": 4.4e-15}, "its_range_among_the_hybrids_in_decades": 1.6, "in_HSE06": {"coupling_eV_per_u½Å": 0.11, "coupling_taken_at": "Be_Al–Zn_Al(-1)", "Sommerfeld_factor_at_300_K": 32.0}}, "agreement_between_methods": {"the_level_lies": {"in the gap's lower half": "HSE06, DD-r²SCAN, HISS and r²SCAN"}, "the_lower_barrier_on_the_curves_is": {"the hole's": "DD-r²SCAN, HISS and r²SCAN"}, "the_electron's_capture_is": {"inverted": "HSE06, DD-r²SCAN, HISS and r²SCAN"}, "the_hole's_capture_is": {"inverted": "HSE06, DD-r²SCAN, HISS and r²SCAN"}, "range_of_λ_among_the_hybrids_as_percent_of_its_mean": 24}, "atoms_in_HSE06": {"orbital_that_takes_the_carrier": "By Löwdin's projections at x = 0.5 and one k-point, which can make like atoms differ, it has 53% on N3 (mostly p), 9% on N4 (mostly p) and 6% on Zn1 (mostly d), and 3% on the half of the atoms that is furthest from the defect.", "bonds_and_near_distances_that_change_most_Å_from_-1_to_-2": ["N3–Zn1 2.241 → 2.011", "N7–Zn1 1.979 → 2.046", "N6–Zn1 1.979 → 2.045", "N3–Al2 1.896 → 1.834", "Al1–N3 1.896 → 1.834", "N1–Be1 1.805 → 1.863"], "columns": "atom | place at x = 0, in Å from the defect's middle | move to x = 1, in Å | moments at x = 0 and 1, in μB | Bader charges likewise", "nearest_atoms": ["Be1 | 0.00 0.92 1.31 | 0.00 -0.10 0.03 | 0.01 0.00 | 1.72 1.72", "Zn1 | 0.00 -0.92 -1.31 | 0.00 0.00 0.18 | 0.07 0.00 | 1.11 1.09", "N1 | -1.51 1.72 0.73 | -0.01 -0.01 0.00 | 0.00 0.00 | -2.47 -2.47", "N2 | 1.51 1.72 0.73 | 0.01 -0.01 0.00 | 0.00 0.00 | -2.47 -2.47", "N3 | 0.00 -0.85 0.93 | 0.00 -0.02 -0.04 | 0.57 0.00 | -1.82 -2.31", "N4 | 0.00 0.84 3.15 | 0.00 0.03 0.03 | 0.08 0.00 | -2.41 -2.48", "N5 | 0.00 0.97 -1.84 | 0.00 -0.01 -0.02 | 0.03 0.00 | -2.28 -2.33", "N6 | -1.65 -1.90 -1.81 | 0.00 0.00 -0.02 | 0.03 0.00 | -2.29 -2.33", "N7 | 1.65 -1.90 -1.81 | 0.00 0.00 -0.03 | 0.03 0.00 | -2.29 -2.33", "Al1 | 1.58 -1.83 1.29 | -0.05 0.03 0.00 | 0.02 0.00 | 2.48 2.48", "Al2 | -1.58 -1.83 1.29 | 0.05 0.03 0.00 | 0.02 0.00 | 2.48 2.48"]}, "curves_in_HSE06": {"columns": "x | Q in u½Å | the cell's energy in eV above its own minimum, of Be_Al–Zn_Al(-1) | of Be_Al–Zn_Al(-2). Brackets mark a point that the curve leaves out, as one charge's electrons are changing their state there or before it, and a dash one that wasn't obtained.", "points": ["-2.44 | -4.16 | 2.593 | 6.084", "-1.78 | -3.03 | 1.394 | 4.159", "-1.15 | -1.96 | 0.595 | 2.630", "-0.55 | -0.94 | 0.138 | 1.442", "0.00 | 0.00 | 0.000 | 0.632", "0.25 | 0.43 | 0.029 | 0.365", "0.50 | 0.85 | 0.115 | 0.167", "0.75 | 1.28 | 0.259 | 0.043", "1.00 | 1.70 | 0.461 | 0.000", "1.45 | 2.48 | (0.962) | 0.157", "1.88 | 3.20 | (1.521) | 0.627", "2.28 | 3.89 | – | 1.433", "2.67 | 4.55 | – | 2.644"]}, "host_crystal": {"primitive_cell_Å": ["3.1071 0.0000 0.0000", "-1.5536 2.6908 0.0000", "0.0000 0.0000 4.9789"], "supercell_matrix": [[-4, 0, 0], [1, -2, 2], [2, 5, 0]], "nearest_image_Å": 12.4, "means_over_directions_in_r²SCAN": {"optical_permittivity": 4.24, "static_permittivity": 8.23, "mean_longitudinal_optical_phonon_meV": 113}, "masses_of_one_band_and_valley_in_HSE06": {"electron": {"density_of_states": 0.3, "harmonic_mean": 0.3}, "hole": {"density_of_states": 1.6, "harmonic_mean": 0.64}}}, "notes_on_the_results": {"notes_with_values_in_HSE06_unless_they_name_another_method": ["In the search for starts this pair at -2 lay above its separated parts at every Fermi level, so there it isn't bound, and would last only while they can't move.", "In HSE06 the range of the hole's barrier includes an extension from a point at which two orbitals seem to mix, which tends to be too high."]}, "run_times": ["HSE06 relaxation and search for lower electronic states in our DFT code, 3 runs (160 atoms): 16 to 26 s each on one H100.", "HSE06 in our DFT code: both charges' relaxations, the points of both curves, and the searches for lower electronic states (160 atoms): 141 s on one H100.", "HSE06 relaxation of the perfect supercell, and band edges in the primitive cell, in our DFT code (160 atoms): 16 s on one H200.", "HSE06 electron–phonon couplings with the band edges in our DFT code (160 atoms): 100 s on one H100.", "DD-r²SCAN in our DFT code: both charges' relaxations, the points of both curves, and the searches for lower electronic states (160 atoms): 143 s on one H100.", "DD-r²SCAN relaxation of the perfect supercell, and band edges in the primitive cell, in our DFT code (160 atoms): 17 s on one H200.", "HISS in our DFT code: both charges' relaxations, the points of both curves, and the searches for lower electronic states (160 atoms): 199 s on one H100.", "HISS relaxation of the perfect supercell, and band edges in the primitive cell, in our DFT code (160 atoms): 34 s on one H200.", "r²SCAN in our DFT code: both charges' relaxations, the points of both curves, and the searches for lower electronic states (160 atoms): 357 s on 32 vCPUs (Intel Xeon 6975P-C).", "r²SCAN relaxation of the perfect supercell, and band edges in the primitive cell, in our DFT code (160 atoms): 12 s on one H200."]}